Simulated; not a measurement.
{"formula": "SnV5(PO4)6", "space_group": "P1", "property": "orbital make-up of the electronic states", "method": {"name": "r²SCAN+U (U = 1 eV on V), with Löwdin's projections of the states", "program": "our DFT code", "known_error": "In our tests on eleven compounds of Cr to Ni, VASP's U, which acts on other orbitals than our DFT code's, gave the d states 1 to 9 points more of the valence edge, in one made the lowest empty state another band's, and moved the d states' centre up by up to 0.4 eV and the anion's p down by up to 0.6 in the five where those were compared, while another choice of orbitals often changes a share by 10 to 60% of itself."}, "notes": ["Our DFT code projects the states on free atoms' orbitals, made orthogonal by Löwdin's method, and our own script averages over energy, so counts and shares are approximate.", "A shell's centre is the mean energy of the middle 80% of its filled states, over all its element's atoms, and its marks are the means around their 10% and 90% points. Its count includes its share of the bonds, so a formally empty shell has one too.", "Energies are from the Fermi level, and states are counted down to −12 eV, or −17 for Sn 5s. A shell may have gaps between its marks, so its centre is a mean and needn't be a level. Weight in a distant band can pull a mark far out, and the centre too.", "The U lowers the filled states of the shell that it acts on and raises the empty ones, so these figures depend on its size.", "Densities of states are of both spins, and are converged to about 5%, except beside narrow peaks and in dips. Those at the Fermi level are averaged over about 0.1 eV, so beside a steep edge they take in its tail.", "The rest of the states lies in shells that aren't named, such as most elements' outer s, or in no orbital, as between the atoms. Most metals' empty p shells aren't projected on, so their neighbours' counts and shares take in part of that weight.", "These states are calculated without spin–orbit coupling, which would split Sn 5p.", "The remaining notes are on the crystal's structure and ground state.", "r²SCAN+U can choose the wrong magnetic order, or give one to a crystal that really has none.", "With a U, an order of the d orbitals can distort a crystal far more than it really does."], "caution": "Some of these results are doubtful; see the notes after them.", "values": {"filled_shells": {"Sn 5s": {"electrons_per_atom": 0.6, "centre_eV": -10.43, "lower_mark_eV": -11.7, "upper_mark_eV": -5.6}, "Sn 5p": {"electrons_per_atom": 0.9, "centre_eV": -7.89, "lower_mark_eV": -10.5, "upper_mark_eV": -4.6}, "V 3d": {"electrons_per_atom": 3.1, "centre_eV": -2.25, "lower_mark_eV": -7.1, "upper_mark_eV": -0.3}, "P 3p": {"electrons_per_atom": 1.0, "centre_eV": -7.14, "lower_mark_eV": -8.6, "upper_mark_eV": -4.3}, "O 2p": {"electrons_per_atom": 5.0, "centre_eV": -4.93, "lower_mark_eV": -8.6, "upper_mark_eV": -2.5}}, "states_at_the_fermi_level_per_eV_per_atom": 0.23, "mean_states_per_eV_per_atom_in_ranges_from_the_fermi_level": {"−1.5 to 0 eV": 0.2, "−0.3 to 0 eV": 0.19, "0 to 0.3 eV": 0.093, "0 to 1.5 eV": 0.057}, "shares_at_the_fermi_level_percent": {"V 3d": 86, "O 2p": 13, "P 3p": 1, "the rest": 1}, "states_at_the_fermi_level_per_eV_per_atom_of_its_element": {"Sn 5s": 0.001, "Sn 5p": 0.006, "V 3d": 1.4, "P 3p": 0.008, "O 2p": 0.043}}, "structure": {"cell": {"a": 8.462, "b": 8.473, "c": 8.501, "alpha": 60.76, "beta": 60.96, "gamma": 60.88}, "sites": [["Sn", "1a", 0, 0, 0], ["V", "1a", 0.1476, 0.1465, 0.147], ["V", "1a", 0.2872, 0.2821, 0.288], ["V", "1a", 0.4992, 0.5007, 0.5006], ["V", "1a", 0.6453, 0.6418, 0.644], ["V", "1a", 0.7888, 0.782, 0.7844], ["P", "1a", 0.1006, 0.6821, 0.3943], ["P", "1a", 0.1941, 0.5965, 0.891], ["P", "1a", 0.3971, 0.0987, 0.6852], ["P", "1a", 0.5988, 0.8888, 0.1922], ["P", "1a", 0.6858, 0.3951, 0.0998], ["P", "1a", 0.8894, 0.1886, 0.5959], ["O", "1a", 0.0372, 0.6459, 0.8216], ["O", "1a", 0.0492, 0.203, 0.4005], ["O", "1a", 0.0879, 0.8852, 0.2364], ["O", "1a", 0.1421, 0.5313, 0.3212], ["O", "1a", 0.1615, 0.7495, 0.9595], ["O", "1a", 0.2067, 0.3993, 0.0501], ["O", "1a", 0.2377, 0.0847, 0.887], ["O", "1a", 0.253, 0.6422, 0.4662], ["O", "1a", 0.3213, 0.1405, 0.5359], ["O", "1a", 0.3942, 0.5817, 0.7344], ["O", "1a", 0.4018, 0.0496, 0.2088], ["O", "1a", 0.4641, 0.2536, 0.6469], ["O", "1a", 0.5366, 0.3231, 0.1361], ["O", "1a", 0.5528, 0.8983, 0.7024], ["O", "1a", 0.5806, 0.7303, 0.3916], ["O", "1a", 0.6469, 0.4622, 0.2532], ["O", "1a", 0.6465, 0.8269, 0.0327], ["O", "1a", 0.7065, 0.5521, 0.8985], ["O", "1a", 0.7318, 0.3881, 0.5819], ["O", "1a", 0.7527, 0.9536, 0.1658], ["O", "1a", 0.8235, 0.0307, 0.6413], ["O", "1a", 0.8898, 0.2363, 0.0831], ["O", "1a", 0.8997, 0.699, 0.5488], ["O", "1a", 0.9573, 0.1544, 0.7505]], "relaxed_in": "r²SCAN+U (U = 1 eV on V)", "starting_structure": "a calculated one from the Materials Project"}, "ground_state": {"method": "r²SCAN+U", "program": "our DFT code", "energy_above_hull_meV_per_atom": 48, "magnetic_order": "ferrimagnetic", "kind_of_order_is_decided_in_this_method": false}, "notes_on_the_results": {"notes": ["What a shell has below the lowest energy that is counted, as in the 2s bands of N, O and F, is left out, so its count can be short. That limit may run through a band here, so the marks and centres of Sn 5p may depend on it.", "Within 1.5 eV of the Fermi level the density of states, per eV and atom and averaged over about 0.1 eV, is highest (0.61) at −0.55 eV. It stays above half of that from −0.62 to −0.28 eV. Unaveraged, it is under 0.002, as in a gap or a very light band, from about +0.12 to +1.23 eV.", "The remaining notes are on the crystal's structure and ground state.", "The crystal's structure is within 0.1 Å of space group R3.", "The crystal's relaxation began in space group R3 with 36 atoms in the primitive cell, and didn't keep that symmetry.", "The magnetic order is undecided, since the lowest states are too close to rank with confidence.", "The electrons with a U may settle in several states, and this is the lowest that a search found in this cell.", "The ground state's Fermi level lies about 0.1 eV below a gap of about 1.2 eV, with 1 hole between them for every 36 atoms.", "The crystal comes out as a metal with its U, which suits insulators: a U favours moments, and an order of charges or orbitals that would open a gap can be missed."]}, "run_times": {"this_property": ["Our DFT code, r²SCAN+U single point with density of states (36 atoms, 5×5×5 k-mesh, 10×10×10 k-mesh for the density of states, spin-polarised): 24 min on 16 vCPUs (AMD EPYC)."]}}